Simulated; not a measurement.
{"formula": "La2Cu2Si3", "space_group": "Cmcm", "property": "electric field gradients and quadrupole couplings", "method": {"name": "r²SCAN", "program": "dft", "known_error": "In our tests on 74 crystals, 83 quadrupole couplings of various elements lay typically 10% from the measured ones, and within 25% four times in five, though small ones can be far off."}, "notes": ["The gradients are for atoms at rest. Vzz is the tensor's principal value of largest size. A coupling is the size of eQVzz/h, for the isotope's tabulated quadrupole moment Q (Stone, IAEA, INDC(NDS)-0833, 2021). A site's number counts its element's sites in the structure's order."], "caution": "Some of these results are doubtful; see the notes after them.", "values": {"sites": {"La1": {"Vzz_1e21_V_per_m2": 3.07, "asymmetry": 0.69, "isotope": "139La", "quadrupole_coupling_size_MHz": 15.3, "highest_NQR_line_MHz": 3.11}, "La2": {"Vzz_1e21_V_per_m2": 5.38, "asymmetry": 0.32, "isotope": "139La", "quadrupole_coupling_size_MHz": 26.8, "highest_NQR_line_MHz": 5.68}, "Cu": {"Vzz_1e21_V_per_m2": -1.45, "asymmetry": 0.18, "Vzz_axis": "at 52° to its shortest bond (to Si)", "isotope": "63Cu", "quadrupole_coupling_size_MHz": 7.7, "highest_NQR_line_MHz": 3.87}, "Si1": {"Vzz_1e21_V_per_m2": -2.74, "asymmetry": 0.69}, "Si2": {"Vzz_1e21_V_per_m2": -2.41, "asymmetry": 0.91}}}, "structure": {"cell": {"a": 4.447, "b": 18.252, "c": 6.745}, "sites": [["La", "4c", 0, 0.0518, 0.25], ["La", "4c", 0, 0.8368, 0.25], ["Cu", "8f", 0, 0.3181, 0.5674], ["Si", "4c", 0, 0.2214, 0.25], ["Si", "8f", 0, 0.4407, 0.0735]], "relaxed_in": "r²SCAN", "starting_structure": "a calculated one from the Alexandria database"}, "ground_state": {"method": "r²SCAN", "program": "dft", "energy_above_hull_meV_per_atom": 86, "magnetic_order": "none"}, "notes_on_the_results": {"notes": ["By Löwdin's projections, Cu's d orbitals hold 9.71 electrons, and dxy + dx²−y² − (dxz + dyz)/2 − dz² is +0.01, with z along the axis of Vzz. These counts move charge from anions to cations, so they compare only between sites with like neighbours, and to about 0.03 electron. A positive imbalance makes Vzz more positive, but uneven p orbitals, which aren't counted, often outweigh it.", "At La1, La2, Si1 and Si2, a coarser mesh of k-points may change the gradient by up to a quarter, or by 0.04 × 10²¹ V/m² where it is small.", "Where the asymmetry is near 1, Vzz's sign and axis say little."]}, "run_times": {"this_property": ["r²SCAN single point with electric field gradients, 2 runs (14 atoms): 12 s (360 k-points) and 24 s (750 k-points) on 16 vCPUs.", "r²SCAN single point (14 atoms, 360 k-points): 13 s on 16 vCPUs (AMD EPYC).", "Together these used 13 vCPU-minutes."]}}